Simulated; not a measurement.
{"material": "amorphous Zn₄₆Al₃₆In₁₈ oxide", "family": "amorphous oxide semiconductors", "design": {"base": "Zn", "second": "In", "second_percent": 18, "third": "Al", "third_percent": 36, "fourth": null, "fourth_percent": 0}, "nominal_atomic_percent": {"Al": 15.86, "In": 7.93, "O": 55.95, "Zn": 20.26}, "method": "One cell of this glass, which learned potentials quenched from the melt and DFT then relaxed. One cell's values scatter about the glass's. Springs kept the hot anions from pairing. So fast a quench leaves more disorder than a real glass has, and the composition may really crystallise or unmix. VASP then calculated the cells in r²SCAN+rVV10 at one k-point, without spin. A cell counts as relaxed if no force is over 0.15 eV/Å. A learned potential proposes how the ions follow a strain or a field, and directions in which it slides are pinned. That can leave one cell's modulus a fifth too high. The moduli are Voigt's averages, an upper bound. Neighbours are counted within 1.32 times the cation's usual distance to its three nearest anions, and their means are over the cations. The mean bond length averages each kind of bond's median. The formation energy is from the elements' crystals and molecules, whose runs had their own cutoff and k-meshes, with no correction. The electrons' responses are plain r²SCAN's. The spectrum is of independent electrons on a finer mesh, with the empty bands raised by HSE06's shift. Tauc's line is fitted where α is 30,000 to 200,000 per cm, and no gap is given where it ends well below the cells' lowest transitions. The index is at 633 nm, from ε∞ in a finite field, with that spectrum's dispersion.", "check_against_measurements": {"summary": "Against measurements on dense films and bulk glasses of oxides and oxynitrides, this method's mean error, and its root-mean-square error in a change, were: density 1% low and 5% (45 cases); Young's modulus 18% low and 21% (29 cases); index 1% high and 3% (34 cases); dielectric constant κ 3% low and 37% (76 cases); Tauc gap 13% low and 23% (31 cases, and 1 with no value). Over amorphous materials of all sorts, they were 1% high and 2% for 50 bond lengths, and 1% high and 13% for 53 coordination numbers. No formation energy or thermal conductivity was compared.", "properties": {"density": {"bar": "met", "least_change_taken_as_resolved": "12%"}, "Young's modulus": {"bar": "missed, with an error in a change of 21% (23% among films), against a bar of 11% and 64% for predicting no change", "least_change_taken_as_resolved": "26%"}, "refractive index": {"bar": "missed, with an error in a change of 4.1% among films, against a bar of 3.5% and 19% for predicting no change", "least_change_taken_as_resolved": "7%"}, "dielectric constant κ": {"bar": "missed, with an error in a change of 37% (45% among films), against a bar of 15% and 90% for predicting no change", "least_change_taken_as_resolved": "57%"}, "mean bond length": {"bar": "missed, with an error in a change of 2.7% among films, against a bar of 2% and 22% for predicting no change", "least_change_taken_as_resolved": "4%"}, "mean coordination number": {"bar": "missed, with an error in a change of 13% (15% among films), against a bar of 10% and 69% for predicting no change", "least_change_taken_as_resolved": "17%"}}}, "atoms_in_the_cell": {"Al": 16, "In": 8, "O": 57, "Zn": 21}, "density_g_per_cm3": 4.945, "youngs_modulus_gpa": 116.256, "mean_coordination": 4.533, "mean_bond_length_angstrom": 1.959, "formation_energy_ev_per_atom": -2.26, "static_dielectric_constant": 10.339, "refractive_index": 1.89, "bulk_modulus_gpa": 107.748, "shear_modulus_gpa": 44.031, "electronic_dielectric_constant": 3.45, "hse06_gap_between_levels_at_gamma_ev": 3.157, "failures": [], "structure_from_the_learned_potential": {"cubic_cell_side_angstrom": 10.703, "positions_angstrom": {"Al": [[9.788, 9.526, 9.69], [9.728, 5.071, 2.248], [4.304, 4.885, 4.026], [9.024, 1.137, 0.078], [4.101, 8.814, 9.096], [3.164, 8.334, 2.355], [5.103, 4.52, 8.661], [3.639, 0.324, 0.629], [9.802, 2.184, 2.766], [1.011, 8.634, 4.85], [2.935, 4.373, 6.695], [1.608, 6.163, 3.151], [6.227, 1.771, 9.713], [8.694, 8.753, 6.814], [1.957, 0.003, 8.582], [10.3, 1.695, 7.893]], "In": [[1.915, 0.332, 3.198], [8.644, 8.345, 1.649], [2.54, 5.616, 9.544], [1.149, 7.698, 7.791], [3.85, 10.053, 5.804], [6.679, 0.361, 3.577], [9.312, 6.604, 4.974], [4.996, 2.548, 1.833]], "O": [[0.728, 4.802, 2.55], [2.706, 7.73, 9.529], [2.796, 6.064, 7.264], [10.125, 2.112, 1.033], [4.68, 5.594, 10.041], [2.985, 1.637, 1.864], [0.232, 9.97, 4.055], [5.911, 5.627, 3.966], [0.538, 7.052, 4.205], [2.671, 8.979, 3.898], [7.722, 7.551, 5.952], [1.352, 3.886, 6.261], [9.968, 1.86, 6.13], [4.945, 8.198, 5.459], [0.46, 5.982, 8.755], [7.537, 2.013, 0.161], [2.518, 9.718, 1.402], [2.38, 0.749, 10.079], [4.68, 1.842, 10.57], [3.818, 4.282, 2.417], [3.527, 3.764, 8.301], [9.124, 4.917, 6.181], [1.266, 1.238, 7.62], [3.456, 9.992, 7.945], [10.176, 7.96, 0.107], [4.604, 9.71, 10.492], [10.299, 8.171, 6.282], [8.986, 3.766, 3.255], [4.755, 7.591, 2.145], [5.634, 0.507, 5.451], [5.756, 5.393, 7.316], [6.538, 0.433, 8.67], [7.176, 2.778, 6.334], [2.119, 8.611, 6.241], [7.153, 9.001, 3.033], [8.998, 10.148, 0.534], [5.589, 8.085, 8.495], [8.322, 10.304, 6.184], [9.439, 4.852, 0.548], [10.052, 3.252, 8.668], [4.069, 3.859, 5.44], [0.704, 2.111, 3.472], [8.655, 8.733, 8.569], [0.752, 9.426, 8.996], [2.754, 0.92, 5.034], [8.65, 1.062, 3.451], [8.909, 6.529, 2.846], [7.056, 8.11, 0.233], [2.064, 7.099, 1.737], [9.616, 0.642, 9.159], [3.016, 6.048, 4.195], [6.34, 4.373, 1.311], [5.227, 0.23, 2.036], [6.129, 2.56, 3.56], [6.332, 3.354, 8.979], [1.916, 3.935, 10.668], [7.888, 5.583, 9.181]], "Zn": [[5.427, 2.507, 5.417], [9.62, 0.259, 4.968], [6.027, 7.6, 3.879], [7.07, 0.857, 6.882], [7.05, 4.284, 3.136], [3.351, 7.144, 5.728], [8.785, 3.152, 5.303], [9.535, 6.334, 9.859], [6.008, 7.187, 6.77], [6.428, 6.725, 9.691], [5.759, 9.143, 1.319], [1.424, 8.366, 0.289], [1.306, 2.061, 5.618], [1.958, 3.313, 2.07], [4.912, 5.732, 1.364], [6.908, 9.396, 9.34], [2.902, 2.522, 9.707], [0.012, 3.553, 10.453], [7.52, 4.479, 7.445], [10.667, 4.572, 7.378], [7.64, 4.084, 10.578]]}}, "structure_relaxed_by_dft": {"cubic_cell_side_angstrom": 10.688, "positions_angstrom": {"Al": [[9.774, 9.51, 9.677], [9.709, 5.072, 2.239], [4.296, 4.873, 4.02], [9.003, 1.131, 0.082], [4.102, 8.809, 9.085], [3.168, 8.314, 2.347], [5.09, 4.502, 8.644], [3.646, 0.325, 0.635], [9.789, 2.178, 2.757], [1.014, 8.614, 4.835], [2.924, 4.366, 6.685], [1.612, 6.147, 3.136], [6.21, 1.764, 9.707], [8.678, 8.73, 6.8], [1.95, 0.009, 8.575], [10.275, 1.697, 7.883]], "In": [[1.91, 0.327, 3.184], [8.644, 8.341, 1.657], [2.539, 5.622, 9.543], [1.146, 7.693, 7.781], [3.844, 10.038, 5.8], [6.668, 0.365, 3.588], [9.3, 6.589, 4.958], [5.0, 2.552, 1.83]], "O": [[0.721, 4.791, 2.544], [2.709, 7.73, 9.516], [2.78, 6.053, 7.261], [10.11, 2.11, 1.024], [4.673, 5.578, 10.026], [2.987, 1.632, 1.868], [0.22, 9.93, 4.011], [5.9, 5.619, 3.958], [0.536, 7.033, 4.188], [2.666, 8.955, 3.888], [7.711, 7.528, 5.929], [1.339, 3.889, 6.237], [9.946, 1.838, 6.124], [4.94, 8.196, 5.454], [0.461, 5.979, 8.753], [7.509, 1.994, 0.186], [2.522, 9.701, 1.402], [2.371, 0.739, 10.08], [4.665, 1.837, 10.56], [3.812, 4.277, 2.412], [3.512, 3.751, 8.283], [9.112, 4.91, 6.16], [1.262, 1.255, 7.625], [3.452, 9.991, 7.942], [10.17, 7.956, 0.107], [4.613, 9.697, 10.482], [10.287, 8.166, 6.268], [8.981, 3.763, 3.249], [4.761, 7.584, 2.145], [5.614, 0.511, 5.454], [5.735, 5.376, 7.298], [6.532, 0.429, 8.664], [7.175, 2.776, 6.323], [2.117, 8.601, 6.229], [7.157, 9.002, 3.038], [8.994, 10.131, 0.542], [5.585, 8.075, 8.487], [8.296, 10.276, 6.159], [9.412, 4.85, 0.543], [10.003, 3.254, 8.65], [4.051, 3.846, 5.428], [0.702, 2.104, 3.468], [8.645, 8.713, 8.555], [0.747, 9.417, 8.981], [2.724, 0.896, 5.03], [8.636, 1.064, 3.445], [8.888, 6.527, 2.833], [7.063, 8.084, 0.244], [2.079, 7.072, 1.717], [9.594, 0.639, 9.147], [3.011, 6.037, 4.189], [6.331, 4.364, 1.309], [5.211, 0.23, 2.043], [6.126, 2.554, 3.561], [6.321, 3.341, 8.971], [1.91, 3.942, 10.649], [7.877, 5.579, 9.148]], "Zn": [[5.423, 2.514, 5.423], [9.619, 0.241, 4.957], [6.036, 7.597, 3.886], [7.072, 0.861, 6.877], [7.052, 4.276, 3.132], [3.35, 7.132, 5.725], [8.783, 3.141, 5.284], [9.512, 6.34, 9.84], [5.993, 7.173, 6.762], [6.419, 6.711, 9.688], [5.772, 9.135, 1.326], [1.424, 8.373, 0.284], [1.296, 2.062, 5.605], [1.957, 3.304, 2.061], [4.912, 5.735, 1.369], [6.9, 9.379, 9.34], [2.888, 2.515, 9.687], [0.008, 3.56, 10.427], [7.52, 4.485, 7.421], [10.65, 4.582, 7.372], [7.623, 4.084, 10.552]]}}, "run_times": ["melt and quench on the learned potential PET-MAD-S 1.6 (with VASP's single points, to correct its pressure), 6 runs (100 to 102 atoms): 2,926 to 3,509 s each on 16 vCPUs (AMD EPYC).", "r²SCAN+rVV10 relaxation in VASP, 6 runs (100 to 102 atoms): 529 to 3,512 s each on 16 vCPUs (AMD EPYC, Intel Xeon).", "r²SCAN response to a field in VASP, 4 runs (100 to 102 atoms): 1,446 to 2,490 s each on 16 vCPUs (AMD EPYC).", "r²SCAN+rVV10 force constants in VASP, 4 runs (100 to 102 atoms): 1,572 to 1,807 s each on 16 vCPUs (AMD EPYC, Intel Xeon).", "r²SCAN+rVV10 elastic constants in VASP, 6 runs (100 to 102 atoms): 1,835 to 3,130 s each on 16 vCPUs (AMD EPYC, Intel Xeon).", "HSE06 levels in VASP, 4 runs (100 to 102 atoms): 185 to 309 s each on 16 vCPUs (AMD EPYC).", "r²SCAN optical spectrum in VASP, 4 runs (100 to 102 atoms): 1,242 to 1,897 s each on 16 vCPUs (AMD EPYC, Intel Xeon)."]}